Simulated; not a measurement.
{"formula": "SrRhO3", "space_group": "Cmcm", "property": "Bader charges", "method": {"name": "r²SCAN, with Bader's analysis of the density", "program": "our DFT code", "known_error": "In our tests on over 100 crystals, our DFT code's and VASP's mean charges of an element differed by 0.01 e in the median, and by about 0.3 e at most, in perchlorates, where our DFT code's match a calculation with all the electrons."}, "notes": ["Sites are numbered by element in the order of the structure's list, and are given only where an element's atoms differ by 0.05 e or more.", "A Bader charge is not an oxidation state: in a salt it's usually smaller, and in an alloy it also counts how the atoms share the space.", "Our own script averages the atoms' charges, and gives any maximum of the density on a bond between two like atoms of a non-metal or metalloid to those atoms.", "Electrons between the atoms, as in an electride, count as an atom's unless the density has a maximum there.", "The remaining notes are on the crystal's structure and ground state.", "Without a U, r²SCAN can turn an insulating oxide or halide with moments into a metal.", "r²SCAN can give a metal moments that are too large, or that the real one lacks, and can choose the wrong order."], "caution": "The crystal's structure or ground state is in some doubt; see the notes after the results.", "values": {"mean_charges_e": {"Sr": 1.6, "Rh": 1.56, "O": -1.05}, "charges_of_unlike_sites_e": {"O1": -1.02, "O2": -1.07}, "mean_basin_volumes_Å3": {"Sr": 14.5, "Rh": 11.2, "O": 11.6}}, "structure": {"cell": {"a": 3.176, "b": 10.181, "c": 7.479}, "sites": [["Sr", "4c", 0, 0.2495, 0.25], ["Rh", "4a", 0, 0, 0], ["O", "4c", 0, 0.9368, 0.25], ["O", "8f", 0, 0.3788, 0.5457]], "relaxed_in": "r²SCAN", "starting_structure": "a calculated one from the Alexandria database"}, "ground_state": {"method": "r²SCAN", "program": "our DFT code", "energy_above_hull_meV_per_atom": 0, "magnetic_order": "ferromagnetic", "kind_of_order_is_decided_in_this_method": false}, "notes_on_the_results": {"notes": ["The remaining notes are on the crystal's structure and ground state.", "The magnetic order is undecided, since the lowest states are too close to rank with confidence.", "The ground state leaves out spin–orbit coupling, which is strong on Rh, and can change or remove the moments, and with them the order and any gap."]}, "run_times": {"this_property": ["Our DFT code, r²SCAN single point with Bader charges (10 atoms, 768 k-points, spin-polarised): 28 s on 16 vCPUs (AMD EPYC)."]}}